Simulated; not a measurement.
{"formula": "HfP2S6", "space_group": "Fdd2", "property": "point defect", "of": {"defect": "Br on S's site", "site": ["S", "16b", 0.012, 0.2726, 0.331]}, "method": {"name": "r²SCAN+rVV10 supercell at one k-point, searched from several starting structures in PBEsol, corrected for its size, and set against HSE06's band edges", "program": "VASP 6.6.1, with our DFT code for the band edges and the permittivity, and pydefect 0.10.1 for the correction", "known_error": "Twenty donors' levels were 0.15 eV from measured ones on average, but the seven deeper than 0.1 eV were 0.4 off and the worst 1.4; formation energies were 0.5 eV off for Schottky and Frenkel pairs, nearly all in halides, and a like calculation of neutral oxygen vacancies was 0.8 eV off."}, "notes": ["Only the nearest neighbours are listed, so longer bonds may be left out.", "The remaining notes are on the crystal's structure and ground state.", "The gap in r²SCAN+rVV10 is typically 20 to 30% too narrow, by our tests."], "caution": "Some of these results are doubtful; see the notes after them.", "structure": {"cell": {"a": 7.678, "b": 11.352, "c": 21.563}, "sites": [["Hf", "8a", 0, 0, 0], ["P", "16b", 0.1121, 0.0615, 0.1615], ["S", "16b", 0.0137, 0.2226, 0.9858], ["S", "16b", 0.0091, 0.2254, 0.1694], ["S", "16b", 0.012, 0.2726, 0.331]], "relaxed_in": "r²SCAN+rVV10", "starting_structure": "a calculated one from the Materials Project"}, "values": {"stable_charges": null, "transition_levels": null, "formation_energy_with_fermi_level_at_valence_band_top_eV": null, "formation_energy_with_fermi_level_in_mid_gap_eV": null}, "ground_state": {"method": "r²SCAN+rVV10", "program": "our DFT code", "energy_above_hull_meV_per_atom": 0, "magnetic_order": "none"}, "notes_on_the_results": {"notes": ["Charges from +1 to −1 were calculated, in a supercell of 54 atoms whose images lie 11.4 Å apart. There, at one mean-value k-point, away from Γ, VASP relaxed eleven defect structures with PBEsol, and then, with r²SCAN+rVV10, the best at each charge that the defect held. A relaxation stops, often at its first step in the second functional, once it is predicted to gain under 4 meV more in the first or 8 meV in the second, and that gain is counted. One that runs out of steps may have up to 50 meV left. The size correction (after Kumagai and Oba) uses a static permittivity of 5.4 to 10.0 by axis. Of three sites it is on the one that is lowest at a charge of +1, by 0.08 and 0.11 eV in PBEsol. Its other charges were started only there, and on another site its levels may differ.", "The band edges are HSE06's, by our DFT code, 3.2 eV apart. Aligned by the mean electrostatic potential, HSE06's valence-band top lies 0.36 eV below r²SCAN+rVV10's, and its conduction-band bottom 0.28 eV above r²SCAN+rVV10's, whose gap is 2.60 eV with the supercell's settings. These values leave out spin–orbit coupling, which hardly changes the ground state's gap. Unless it is said below, a deep level stays put while those edges move, so its depth changes by that edge's shift.", "The defect's levels aren't settled, since at a charge of −1 the whole cell rearranged. Started from the same rearrangement, the perfect supercell gains nothing that matters in PBEsol, so the rearrangement is the defect's own, and reaches too far for this cell.", "The study goes on without counting those runs of the defect, so none of the numbers below is settled. As the Fermi level rises through the gap, the defect's charge goes from +1 to −1. (+1/−1) lies 1.82 eV above the valence-band top and 1.43 eV below the conduction-band bottom. It takes more than one electron at once, but there the charge 0 lies 0.04 eV higher, so near that a negative U isn't shown. A missing state could only deepen the donor level.", "At a charge of +1, it has 1 P at 2.35 Å and 1 Hf at 2.78 Å, where S had 1 P at 2.03 Å and 1 Hf at 2.54 Å. At a charge of −1, it has 1 Hf at 2.47 Å, where S had 1 P at 2.03 Å and 1 Hf at 2.54 Å (of which 1 P is now 3.90 Å away), and lies 0.3 Å off the site, and one P atom has moved 1.9 Å away from the defect's site.", "Formation energy, not settled: 1.33 eV with the Fermi level in mid-gap (−0.29 eV at the valence-band top and 0.10 eV at the conduction-band bottom), under the conditions of growth that favour the defect most, with chemical potentials, counted from the elements at 0 K, of −1.08 eV for Br and −0.40 eV for S, in equilibrium with Br₂ gas at 1000 K and 1 bar, elemental P and solid HfS₂ from the Materials Project. Where the energy is below zero, the defect would form until it had moved the Fermi level.", "At a charge of −1 the defect can capture a hole from the valence-band top, which frees 1.78 eV. Its luminescence isn't settled, since its levels aren't, so these numbers are only for information. The atoms then rearrange, by 14.5 amu^½ Å in mass-weighted distance, and give 0.80 eV to phonons, so the emission peaks at 0.98 eV. Of that relaxation, 0.12 eV is the correction for the cell's size, mostly for the ions' polarisation beyond it. The motion and its forces are only those within the cell. An atom moves by 1.5 Å or more, so that distance is too long if a like site lies nearer. By the forces that set off that motion, the phonons' mean energy is 26 meV, and so the Huang–Rhys factor is 30. That makes the band 0.34 eV wide at half its height in the cold, and 0.50 eV at 300 K. The two states' parabolas cross 0.30 eV up, which is the classical barrier to capture without light. Any error in HSE06's gap passes into these energies. This capture is at the level (0/−1), 1.78 eV above the valence-band top and 1.47 eV below the conduction-band bottom. That isn't among the levels above, since the state at a charge of 0 misses being stable by 0.04 eV where it comes nearest. In that state, with one unpaired electron and 57% of the atoms' spin on one P and one Br, it has 1 Hf at 2.57 Å and 1 P at 2.87 Å, where S had 1 P at 2.03 Å and 1 Hf at 2.54 Å, and lies 0.6 Å off the site.", "At a charge of −1 at least one starting structure didn't settle, or rearranged the whole cell, and is left out.", "These further numbers aren't settled. Another state at a charge of −1 isn't counted, since the whole cell rearranged. If it is counted, then by r²SCAN+rVV10's own states, at +1, 0 and −1, (+1/−1) lies 1.60 eV above the valence-band top. The formation energy in mid-gap is then 1.28 eV, under the conditions of growth that favour the defect most.", "Another form of this crystal is 4 meV per atom lower, so this one may be unstable to a distortion that this supercell can't hold."]}, "run_times": {"this_property": ["Our DFT code, r²SCAN single point, 2 runs (18 atoms): 12 s (24 k-points) and 31 s (96 k-points) on 4 vCPUs (AMD EPYC).", "Our DFT code, r²SCAN single point with band energies, 2 runs (18 atoms, 24 k-points): 13 s (bands at 31 k-points) and 16 s (bands at 54 k-points) on 16 vCPUs (AMD EPYC).", "Our DFT code, r²SCAN single point with band energies, 2 runs (18 atoms): 20 s (24 k-points, bands at 10 k-points) and 27 s (63 k-points, bands at 4 k-points) on 4 vCPUs (AMD EPYC).", "Our DFT code, HSE06 single point with band energies (18 atoms, 24 k-points, bands at 4 k-points): 3.0 min on 16 vCPUs (AMD EPYC).", "Our DFT code, r²SCAN DFPT Γ-point phonons, permittivity and Born charges with their ground state (18 atoms, 32 k-points, further k-points of its own for the field's response): 75 s on 16 vCPUs (AMD EPYC).", "pydefect, finite-size charge corrections, 12 runs: 3 to 4 s each on 4 vCPUs (AMD EPYC), summing to 41 s.", "Its runs, timed or not, include those on the perfect crystal, and any on an element, but not those behind its hull of competing phases."]}}